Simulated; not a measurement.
{"title": "Sn in place of In, by its depth in InN(0001)-2×2 with In adatoms", "sort": "surface segregation", "process": "epitaxy on InN from the vapour, or its doping, pretreatment or contamination", "equation": "Sn (deep) + In (shallow) → Sn (shallow) + In (deep)", "surface": "InN(0001)-2×2 with In adatoms: the face that ends in In, with one adatom over a second-layer atom (the T4 site) and one rest atom in each 2×2 unit. It is clean.", "series": [{"series": "surface segregation, as the dopant changes (its sublattice: cation sites; crystal: InN; face: (0001)-2×2 with metal adatoms; cover: none)", "what_changes": "the dopant", "here": "Sn"}, {"series": "surface segregation, as the crystal changes (dopant: Sn; its sublattice: cation sites; face: (0001)-2×2 with metal adatoms; cover: none)", "what_changes": "the crystal", "here": "InN"}, {"series": "surface segregation, as the face changes (dopant: Sn; its sublattice: cation sites; crystal: InN; cover: none)", "what_changes": "the face", "here": "(0001)-2×2 with metal adatoms"}], "method": {"slab": "The slab has 10 atomic layers, and was built at the bulk's r²SCAN+rVV10 lattice constants. Its lowest two layers are held, as is the underside's ending of H on three dangling bonds in four and BF₃ on the fourth. The top's reconstruction and cover were chosen, and weren't tested against others. The dopant was relaxed from the lattice's sites, and from those with four neighbours in the lattice also with one bond stretched. No other form, such as an interstitial, was searched for. For this record DFT relaxed all but the 45 held atoms of the slab's 144 (In₆₂SnB₃N₆₀H₉F₉), in a periodic cell of 12.25 by 12.25 Å at 120° (1.30 nm²) that is 30 Å high.", "dft": "Plane-wave PAW DFT in our DFT code, with a cutoff of 570 eV (around which the plane waves fade out), a 2×2 mesh of k-points shifted from Γ by 0.5 and 0.5 of a step, Gaussian smearing of 0.02 eV and a dipole correction. Structures were converged on r²SCAN+rVV10's own forces, to 0.03 eV/Å unless a doubt says otherwise, by our optimiser, in which a learned potential only chooses the next point. Each energy is then a single point with a search for lower electronic states, magnetic ones included. The values in HSE06-D3(BJ), rev-vdW-DF2 and RPBE are such single points on r²SCAN+rVV10's structures, and not those methods' own minima or saddles. RPBE has no dispersion term, so can put a state that dispersion binds, as it does a large adsorbed molecule, far too high.", "search": "Each slab was relaxed by DFT from the built lattice, with no search for rebuilt forms, so a lower form may exist.", "warnings": "The optimiser's points go through the program's interface for dynamics, which can warn of a trajectory's energy whenever the search jumps to an unrelated structure. A real change of electronic state at a given structure shows against its single point, and is then listed as a doubt."}, "known_errors": ["This sort of step missed our check against measurements. Against 6 measured segregation enthalpies on Si(001) and Ge(001), r²SCAN+rVV10 was off by 0.29 eV on average (53% of their mean size), and too low in 4. On the same structures the error was 0.30 eV (53%) in HSE06-D3(BJ), 0.26 eV (47%) in rev-vdW-DF2, 0.28 eV (51%) in RPBE. Of 9 differences over 0.3 eV between those cases, r²SCAN+rVV10 had the right sign in 8, and was off by 0.39 eV (72%) on average. The references are all one laboratory's, from growth that may not have reached equilibrium, and no compound was checked.", "On our structures, mostly of non-metals, VASP's single points repeated 133 of r²SCAN+rVV10's barriers to 0.008 eV on average (1% of their mean size), and 159 reaction energies to 0.012 eV (1%). A finer k-mesh moved such values by under 0.01 eV on average (under 1%), and by 0.17 eV at most.", "Segregation energies can depend more on the k-mesh than that average, where the dopant gives a carrier. A dopant can also give its carrier to the surface's own states, and its energy then needn't have levelled off by the deep reference's layer.", "Energies are electronic ones, extrapolated to no smearing, with no zero-point, thermal or entropy terms and no spin–orbit coupling. They hold for this slab and coverage, and the slab's size wasn't varied for this case."], "doubts": ["This thin slab has an unscreened field from the crystal's polarisation, which a thick film lacks. It shifts a charged dopant's energy with depth, so these values aren't a thick film's.", "Some of these results are doubtful; see the notes after them."], "values": [{"quantity": "segregation energy to an adatom's place", "definition": "The neutral slab's energy with the Sn atom there, less that with it in the fifth atomic layer, so it's negative where the shallower site is favoured. There is one Sn atom to 130 Å² of the face, so neither state is the dilute bulk's. Where a layer has several such sites, the lowest counts.", "eV": {"r²SCAN+rVV10": -0.43, "HSE06-D3(BJ)": -0.52, "rev-vdW-DF2": -0.23, "RPBE": -0.15}, "agreement": "The slab's 3 methods with dispersion agree on the sign, and span 0.29 eV, or 67% of r²SCAN+rVV10's value. RPBE, without dispersion, has the same sign as r²SCAN+rVV10."}, {"quantity": "segregation energy to the top atomic layer (a site that bears an adatom)", "definition": "As for the value before, at this site.", "eV": {"r²SCAN+rVV10": -0.56, "HSE06-D3(BJ)": -0.61, "rev-vdW-DF2": -0.53, "RPBE": -0.49}, "agreement": "The slab's 3 methods with dispersion agree on the sign, and span 0.08 eV, or 14% of r²SCAN+rVV10's value. RPBE, without dispersion, has the same sign as r²SCAN+rVV10."}, {"quantity": "segregation energy to the top atomic layer (a threefold site)", "definition": "As for the value before, at this site.", "eV": {"r²SCAN+rVV10": 0.1, "HSE06-D3(BJ)": 0.15, "rev-vdW-DF2": 0.08, "RPBE": 0.15}, "agreement": "The slab's 3 methods with dispersion agree on the sign, and span 0.07 eV. RPBE, without dispersion, has the same sign as r²SCAN+rVV10."}, {"quantity": "segregation energy to the third atomic layer", "definition": "As for the value before, at this site.", "eV": {"r²SCAN+rVV10": -0.27, "HSE06-D3(BJ)": -0.34, "rev-vdW-DF2": -0.2, "RPBE": -0.16}, "agreement": "The slab's 3 methods with dispersion agree on the sign, and span 0.14 eV, or 52% of r²SCAN+rVV10's value. RPBE, without dispersion, has the same sign as r²SCAN+rVV10."}], "notes": ["In HSE06-D3(BJ) the total moment of 5 of the states doesn't fit the number of electrons, since levels are partly filled over the k-points. A state with a gap may lie lower in that method.", "RPBE's values are less sure, since the program warned of the state “Sn in the top atomic layer (a threefold site)” (unconfirmed state)."], "states": {"about": "All of these are r²SCAN+rVV10's, unless a key names another method. An atom's number is its place in the cell, and a bonded neighbour is any atom within about 1.3 times the sum of the covalent radii, which at a saddle can be a mere contact. Atoms' moments are Hirshfeld's. A slab's gap and edges are those of the whole thin slab at its k-points, surface states and underside included, so they aren't the material's own. Those points omit Γ, so they can overstate even the slab's gap, and serve only to compare states. The dipole is the whole cell's, and is positive where its positive end is on top.", "each": [{"state": "Sn in an adatom's place", "formula": "In₆₂SnB₃N₆₀H₉F₉", "forms_relaxed_by_dft": 1, "bonded_neighbours_Å": {"Sn143": "In4 2.82, In1 2.82, In6 2.82"}, "bader_charges_e": {"Sn143": -0.06}, "gap_eV": {"r²SCAN+rVV10": 0.0, "HSE06-D3(BJ)": 0.0}, "dipole_e_Å": 1.64, "positions_Å": "In1 4.07 -0.02 20.20; In4 7.17 1.77 20.20; In6 4.07 3.56 20.19; Sn143 5.11 1.77 22.12"}, {"state": "Sn in the top atomic layer (a site that bears an adatom)", "formula": "In₆₂SnB₃N₆₀H₉F₉", "forms_relaxed_by_dft": 2, "bonded_neighbours_Å": {"Sn6": "N17 2.15, N20 2.15, N16 2.17, In143 2.95"}, "bader_charges_e": {"Sn6": 1.18}, "gap_eV": {"r²SCAN+rVV10": 0.0, "HSE06-D3(BJ)": 0.0}, "dipole_e_Å": 1.69, "positions_Å": "Sn6 4.10 3.51 20.35; N16 5.07 1.83 19.37; N17 2.14 3.56 19.46; N20 5.03 5.23 19.46; In143 5.21 1.59 22.29"}, {"state": "Sn in the top atomic layer (a threefold site)", "formula": "In₆₂SnB₃N₆₀H₉F₉", "forms_relaxed_by_dft": 1, "bonded_neighbours_Å": {"Sn3": "N15 2.21, N13 2.21, N17 2.21"}, "bader_charges_e": {"Sn3": 1.15}, "moments_muB": {"cell": 0.0, "In4": 0.27, "In10": -0.26, "In143": 0.23, "In142": -0.22}, "gap_eV": {"r²SCAN+rVV10": 0.0, "HSE06-D3(BJ)": 0.0}, "dipole_e_Å": 1.74, "positions_Å": "Sn3 1.04 1.74 20.47; N13 2.02 0.04 19.44; N15 -0.94 1.77 19.47; N17 2.00 3.47 19.47"}, {"state": "Sn in the third atomic layer", "formula": "In₆₂SnB₃N₆₀H₉F₉", "forms_relaxed_by_dft": 4, "bonded_neighbours_Å": {"Sn28": "N16 2.02, N42 2.10, N40 2.10, N37 2.10"}, "bader_charges_e": {"Sn28": 2.0}, "gap_eV": {"r²SCAN+rVV10": 0.0, "HSE06-D3(BJ)": 0.0}, "dipole_e_Å": 1.59, "positions_Å": "N16 5.11 1.77 19.30; Sn28 5.11 1.77 17.28; N37 4.12 0.06 16.56; N40 7.08 1.77 16.56; N42 4.12 3.48 16.57"}, {"state": "Sn in the fifth atomic layer", "formula": "In₆₂SnB₃N₆₀H₉F₉", "forms_relaxed_by_dft": 4, "bonded_neighbours_Å": {"Sn54": "N42 2.07, N64 2.09, N65 2.09, N68 2.09"}, "bader_charges_e": {"Sn54": 1.98}, "gap_eV": {"r²SCAN+rVV10": 0.0, "HSE06-D3(BJ)": 0.0}, "dipole_e_Å": 1.41, "positions_Å": "N42 4.09 3.54 16.48; Sn54 4.09 3.54 14.41; N64 5.07 1.83 13.72; N65 2.11 3.53 13.73; N68 5.08 5.24 13.73"}]}, "notes_on_the_results": {"doubts": ["The program warned of the electronic state or energy of the state “Sn in the top atomic layer (a threefold site)” (unconfirmed state)."]}, "run_times": ["r²SCAN+rVV10 relaxation in our DFT code, with the learned potential PET-MAD choosing the steps, 12 runs (144 atoms): 374 to 3,366 s each on 32 vCPUs (AMD EPYC, Intel Xeon).", "r²SCAN+rVV10 single point in our DFT code, with a search for lower electronic states, 12 runs (144 atoms): 213 to 1,500 s each on 32 vCPUs (AMD EPYC, Intel Xeon).", "rev-vdW-DF2 single point in our DFT code, with a search for lower electronic states, 5 runs (144 atoms): 136 to 429 s each on 32 vCPUs (AMD EPYC, Intel Xeon).", "RPBE single point in our DFT code, with a search for lower electronic states, 5 runs (144 atoms): 131 to 429 s each on 32 vCPUs (AMD EPYC, Intel Xeon).", "HSE06-D3(BJ) single point in our DFT code, with a search for lower electronic states, 4 runs (144 atoms): 37 to 48 s each on one H100.", "HSE06-D3(BJ) single point in our DFT code, with a search for lower electronic states (144 atoms): 979 s on 32 vCPUs (AMD EPYC)."]}